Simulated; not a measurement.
{"formula": "CsFeScF6", "space_group": "C2", "property": "relaxed structure and formation energy", "method": {"name": "r²SCAN+U (U = 2.5 eV on Fe)", "program": "dft", "known_error": "On oxides and halides with a U in our tests, it missed measured formation enthalpies by 0.03 eV per atom and volumes by 1% on average. Its competing phases and elements may have used any of our builds. Put on one zero, their energies agreed within 0.13 meV per atom in nine of ten, but about one magnetic run in fifty ended in another state."}, "notes": ["A learned potential took the relaxation's first steps, and DFT finished it. No distortion of lower symmetry was looked for, except any that an order of spins or orbitals brings, so the crystal may be unstable against one.", "The hull is built from a list of measured and predicted phases of these elements, in the same method. Most of those were relaxed by a learned potential and then loosely by DFT, which in a few left the potential's cell as it was.", "The energies of the metals with a U, and of O₂, F₂ and Cl₂, each have a shift that is fitted to measured formation enthalpies.", "In our tests on fluorides of Cr and Co, the method favoured the metal's higher valence by about 0.2 eV per metal atom, which bears on the energy above the hull.", "A label such as F1 counts that element's sites, in the structure's order.", "The formation energy is relative to bcc Cs, Fe's fitted energy, hcp Sc (ferromagnetic in r²SCAN, unlike the real metal; the moments lower that metal by about 40 meV per Sc atom) and F₂'s fitted energy.", "Our list of phases has no other structure of this formula, so none was compared.", "In our tests on five chlorides and bromides, the gap in r²SCAN with a U was up to 1.5 eV too narrow. We have tested no fluoride, whose gap may be several eV too narrow.", "r²SCAN+U can choose the wrong magnetic order, or give one to a crystal that really has none.", "With a U, an order of the d orbitals can distort a crystal far more than it really does."], "caution": "Some of these results are doubtful; see the notes after them.", "values": {"formation_energy_eV_per_atom": -3.422, "energy_above_hull_meV_per_atom": 33, "band_gap_eV": 3.45, "gap_is_direct": true, "least_direct_gap_eV": 3.45, "density_g_per_cm3": 3.35, "volume_Å3_per_atom": 19.14, "magnetic_order": "ferromagnetic", "kind_of_order_is_decided_in_this_method": false, "net_moment_μB_per_formula_unit": 4.0, "dimensions_of_bonding": 3, "is_polar": true, "nearest_neighbours_Å": {"Sc–F": 2.01, "Fe–F": 2.07, "Cs–F": 3.0}, "neighbours": {"Cs": "6 F (2 at 3.00, 2 at 3.01 and 2 at 3.02 Å) [CsF₆ octahedron, angles 76 to 104°]", "Fe": "6 F (2 at 2.07, 2 at 2.08 and 2 at 2.12 Å) [FeF₆ octahedron, angles 75 to 101°]", "Sc": "6 F (2 at 2.01, 2 at 2.03 and 2 at 2.04 Å) [ScF₆ octahedron, angles 77 to 100°]", "F1": "1 Sc at 2.04 Å, 1 Fe at 2.07 Å (Sc–F–Fe 104°) and 1 Cs at 3.02 Å", "F2": "1 Sc at 2.01 Å, 1 Fe at 2.12 Å (Sc–F–Fe 102°) and 1 Cs at 3.01 Å", "F3": "1 Sc at 2.03 Å, 1 Fe at 2.08 Å (Sc–F–Fe 103°) and 1 Cs at 3.00 Å"}, "shortest_distances_of_other_pairs_Å": {"Fe–Sc": 3.21}, "lowest_mixture_of_other_formulas": [{"formula": "CsScF4", "space_group": "Pmmn", "share_of_atoms": 0.667, "formation_energy_eV_per_atom": -3.914, "structure_is_by_analogy": true}, {"formula": "FeF2", "space_group": "P4_2/mnm", "share_of_atoms": 0.333, "formation_energy_eV_per_atom": -2.537, "structure_is_from": "the Materials Project"}], "energy_above_that_mixture_meV_per_atom": 33}, "structure": {"cell": {"a": 5.521, "b": 9.734, "c": 6.412, "beta": 90.16}, "sites": [["Cs", "2a", 0, 0, 0], ["Fe", "2b", 0, 0.3345, 0.5], ["Sc", "2b", 0, 0.6662, 0.5], ["F", "4c", 0.1056, 0.5024, 0.3252], ["F", "4c", 0.184, 0.7987, 0.3194], ["F", "4c", 0.1928, 0.19, 0.3298]], "relaxed_in": "r²SCAN+U (U = 2.5 eV on Fe)", "before_relaxation": {"source": "a calculated one from the Alexandria database", "space_group": "P312", "cell": {"a": 5.653, "c": 6.42}, "sites": [["Cs", "1a", 0, 0, 0], ["Fe", "1d", "1/3", "2/3", 0.5], ["Sc", "1f", "2/3", "1/3", 0.5], ["F", "6l", 0.3955, 0.009, 0.6764]]}}, "notes_on_the_results": {"notes": ["The lowest orders that were compared lie within 1 meV per magnetic atom of each other, so in this method the crystal would order only below about 10 K, if at all, unless other pairs of spins couple more strongly.", "The crystal's relaxation began in space group P312 with 9 atoms in the primitive cell, and didn't keep that symmetry.", "Through its 6 F, Fe shares edges with 3 Sc. Through its 6 F, Sc shares edges with 3 Fe. That count leaves out Cs.", "The magnetic order is undecided, since the lowest states are too close to rank with confidence.", "Occupations of the d shells' natural orbitals, out of 1 for each spin, with U = 2.5 eV on Fe: Fe, majority 1.00 × 5 and minority 1.00, 0.08, 0.07, 0.03 × 2.", "The electrons with a U may settle in several states, and this is the lowest that a search found in this cell. The orbitals with a U have less symmetry than the starting structure, and the atoms were free to follow.", "The band gap is direct, at Γ. Both edges of the gap belong to the minority spin. The valence bands are as high at the zone-boundary point k = (0, 1, 0), to within 0.01 eV. Here k is in the reciprocal axes of the conventional cell."]}, "run_times": {"relaxation_and_ground_state": ["The learned potential PET-OMat, first guess at the structure, which DFT may not use (9 atoms): 11 s on 4 vCPUs (Intel Xeon).", "r²SCAN+U single point, 2 runs (9 atoms, spin-polarised): 31 s (4×4×4 k-mesh) and 52 s (48 k-points) on 4 vCPUs (Intel Xeon).", "r²SCAN+U search for the lowest filling of the orbitals, 3 runs (9 atoms, spin-polarised, light settings): from 19 s to 1.8 min (both of those: 3×3×3 k-mesh) on 4 vCPUs (Intel Xeon), summing to 2.9 min.", "r²SCAN+U single point, 15 runs: from 12 s (9 atoms, 36 k-points, light settings) to 46 s (18 atoms, 18 k-points, spin-polarised, light settings) on 4 vCPUs (Intel Xeon), summing to 5.8 min.", "r²SCAN+U relaxation (9 atoms, 4×4×4 k-mesh, spin-polarised, 6 steps): 47 s on 4 vCPUs (Intel Xeon).", "r²SCAN+U relaxation, 4 runs (spin-polarised): from 15 s (9 atoms, 48 k-points, 5 steps) to 33 s (9 atoms, 240 k-points, 2 steps) on 16 vCPUs (Intel Xeon), summing to 1.8 min.", "r²SCAN+U single point with band energies, 2 runs (9 atoms, 240 k-points, spin-polarised): 31 s (bands at 25 k-points) and 32 s (bands at 110 k-points) on 16 vCPUs (Intel Xeon).", "Together these used 91 vCPU-minutes."]}}